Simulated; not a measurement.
{"material": "amorphous Si₂Ta₂O₉ on 4H-SiC", "family": "amorphous insulators on GaN and silicon carbide", "design": {"channel": "4H-SiC", "host": "Ta", "guest": "Si", "share": 0.5, "nitrogen": 0}, "what": "one cell of amorphous Si₂Ta₂O₉", "formula": "Ta16O72Si16", "method": "Quenched from the melt with the learned potential PET-MAD, which also gave the vibrations, and relaxed with its cell in r²SCAN (our DFT code). The gap with vibrations is from one snapshot, so its difference from the gap at rest is noisy. A gap is at Γ. It passes over one filled level for every 20 anions, and up to as many empty ones that are spread over fewer than ten atoms. The optical permittivity is from r²SCAN in VASP.", "check_against_measurements": {"summary": "Barriers for holes were compared with 18 photoemission values from three groups, mostly of simple oxides on GaN. A change of insulator within one group's values was 0.63 eV off, against 1.03 eV for predicting no change, but among the metal oxides alone it was hardly better than predicting no change. Barriers for electrons failed the same check (1.6 eV off, no better than no change), and oxynitrides, the interface's own dipole and the other properties are unchecked.", "properties": {"barrier for holes": {"bar": "missed, with an error in a change of 0.63 eV, where 0.5 was allowed and predicting no change gives 1.03", "least_change_taken_as_resolved": "0.65 eV"}}, "failed": {"barrier for electrons": "an error in a change of 1.63 eV, against a bar of 0.50 and 1.60 for predicting no change"}}, "known_limit": "Against 12 measured cases on GaN and SiC, ten of this method's conduction edges were within about 0.8 eV, as often high as low. MgO's was about 3 eV too low, and that of an oxide of Al and Ti 1.5 eV too high. So a change in the barrier for electrons between insulators was no better than predicting none.", "caveats": ["By our own rule, a cell is partly crystallised if its cations' strongest Bragg peak is over half a perfect crystal's. Glassy ones have 0.15 to 0.4 of it, and some lie between.", "The hybrid's gaps of these glasses can miss those of real films by about 2 eV either way. Silica's is 9.9 eV against a measured 8.9 (Afanas'ev and Stesmans, 2000), and MgO's barriers on GaN are 2.3 eV for holes and 0.1 for electrons, against a measured 1.2 and 2.8 (Supardan and colleagues, 2019)."], "quench_ps": 13.8, "partly_crystallised": false, "density_g_cm3": 4.736, "optical_permittivity_zz": 3.028, "gap_ev": {"r2scan": 4.08, "hse06": 5.198, "dielectric_dependent_pbe0": 6.752, "dielectric_dependent_pbe0_with_vibrations": 6.386}, "cations": {"Si": {"anions_around": 4.062, "median_bond_angstrom": 1.62}, "Ta": {"anions_around": 5.438, "median_bond_angstrom": 1.939}}, "largest_force_left_ev_angstrom": 0.018, "structure_from_learned_potential": {"lattice_angstrom": [[11.59, 0.0, 0.0], [0.0, 11.59, 0.0], [0.0, 0.0, 11.59]], "sites_fractional": [["O", 0.3712, 0.0682, 0.3828], ["Si", 0.4243, 0.4057, 0.1785], ["Ta", 0.4829, 0.063, 0.2534], ["O", 0.9763, 0.4734, 0.2153], ["Si", 0.4645, 0.6699, 0.8707], ["O", 0.2402, 0.6388, 0.9948], ["O", 0.8052, 0.17, 0.7984], ["Si", 0.5088, 0.4167, 0.9136], ["O", 0.1145, 0.4089, 0.6147], ["O", 0.6447, 0.4151, 0.8782], ["Ta", 0.0653, 0.2931, 0.5041], ["O", 0.3254, 0.183, 0.676], ["O", 0.6378, 0.7285, 0.179], ["O", 0.2957, 0.353, 0.1874], ["O", 0.1673, 0.0141, 0.5585], ["Ta", 0.7408, 0.1733, 0.1206], ["O", 0.1845, 0.1628, 0.9516], ["O", 0.353, 0.0867, 0.1407], ["Ta", 0.7259, 0.4191, 0.5654], ["O", 0.9029, 0.4024, 0.4799], ["O", 0.1019, 0.3945, 0.3687], ["Si", 0.8303, 0.0578, 0.8848], ["O", 0.1844, 0.5073, 0.8129], ["O", 0.7222, 0.9423, 0.1875], ["O", 0.2117, 0.2246, 0.4901], ["O", 0.9069, 0.1426, 0.1369], ["O", 0.1922, 0.5567, 0.2268], ["O", 0.4418, 0.5325, 0.8695], ["O", 0.953, 0.2969, 0.9304], ["O", 0.8295, 0.7183, 0.8763], ["Ta", 0.7044, 0.8115, 0.8306], ["Ta", 0.0335, 0.1844, 0.011], ["Ta", 0.4128, 0.9125, 0.7669], ["O", 0.6579, 0.4145, 0.4166], ["O", 0.1781, 0.8061, 0.4935], ["O", 0.7407, 0.0742, 0.9877], ["O", 0.762, 0.8574, 0.4032], ["Ta", 0.7992, 0.9103, 0.5569], ["O", 0.595, 0.6865, 0.8309], ["Si", 0.815, 0.8843, 0.2776], ["O", 0.5955, 0.1048, 0.3697], ["O", 0.0862, 0.2453, 0.1682], ["O", 0.4386, 0.7282, 0.9969], ["O", 0.7472, 0.805, 0.6638], ["O", 0.903, 0.9896, 0.2936], ["Ta", 0.4384, 0.3045, 0.6771], ["Si", 0.311, 0.7426, 0.055], ["O", 0.0294, 0.6261, 0.9351], ["O", 0.9641, 0.0635, 0.9249], ["Ta", 0.2571, 0.0316, 0.0281], ["Si", 0.6249, 0.859, 0.1253], ["O", 0.1312, 0.4416, 0.0273], ["Ta", 0.7658, 0.6288, 0.1982], ["Ta", 0.028, 0.0852, 0.262], ["O", 0.6473, 0.8531, 0.9894], ["Si", 0.1469, 0.551, 0.9404], ["O", 0.5141, 0.3354, 0.2595], ["O", 0.7269, 0.2058, 0.5519], ["Ta", 0.7985, 0.3508, 0.867], ["O", 0.0648, 0.6211, 0.4383], ["O", 0.4759, 0.401, 0.0477], ["O", 0.8528, 0.0459, 0.6285], ["O", 0.3468, 0.0051, 0.8829], ["O", 0.1152, 0.9758, 0.3498], ["Ta", 0.3082, 0.0947, 0.5359], ["Si", 0.3103, 0.6168, 0.2674], ["O", 0.5795, 0.1386, 0.1462], ["O", 0.8653, 0.495, 0.8591], ["Si", 0.8357, 0.185, 0.6508], ["O", 0.9663, 0.8896, 0.5152], ["O", 0.5089, 0.9151, 0.1899], ["Ta", 0.1347, 0.4061, 0.1902], ["Si", 0.6468, 0.3779, 0.2847], ["O", 0.4184, 0.5363, 0.2305], ["Si", 0.2093, 0.4893, 0.6763], ["Si", 0.0977, 0.9197, 0.48], ["Si", 0.8922, 0.6105, 0.9326], ["O", 0.0062, 0.1872, 0.3815], ["O", 0.3841, 0.7513, 0.7841], ["O", 0.7415, 0.5619, 0.6023], ["O", 0.3807, 0.9615, 0.6195], ["Si", 0.618, 0.1209, 0.5084], ["O", 0.3347, 0.4261, 0.6549], ["O", 0.6523, 0.9942, 0.5523], ["Ta", 0.9648, 0.5106, 0.374], ["O", 0.4979, 0.1767, 0.5606], ["O", 0.1117, 0.0364, 0.1144], ["O", 0.2976, 0.6386, 0.4042], ["O", 0.3217, 0.7344, 0.1936], ["Si", 0.1883, 0.6691, 0.4873], ["O", 0.7359, 0.2755, 0.2535], ["O", 0.8072, 0.9391, 0.826], ["O", 0.8265, 0.5914, 0.348], ["O", 0.4564, 0.3085, 0.838], ["O", 0.5766, 0.3801, 0.6366], ["O", 0.9677, 0.2215, 0.6137], ["O", 0.2532, 0.8669, 0.0316], ["O", 0.8346, 0.5916, 0.0582], ["O", 0.2125, 0.6138, 0.6129], ["O", 0.8619, 0.7692, 0.2163], ["O", 0.807, 0.3365, 0.697], ["O", 0.7501, 0.2956, 0.0204], ["O", 0.6744, 0.4911, 0.2062], ["O", 0.5669, 0.9186, 0.7813]]}, "structure_after_r2scan": {"lattice_angstrom": [[11.457, 0.267, 0.32], [0.267, 12.024, -0.215], [0.32, -0.215, 11.464]], "sites_fractional": [["O", 0.3732, 0.0657, 0.3863], ["Si", 0.4187, 0.4217, 0.1748], ["Ta", 0.491, 0.0501, 0.258], ["O", 0.9581, 0.5057, 0.23], ["Si", 0.4704, 0.673, 0.8643], ["O", 0.2313, 0.6517, 0.9817], ["O", 0.8069, 0.1659, 0.7987], ["Si", 0.5024, 0.4208, 0.9049], ["O", 0.1077, 0.4135, 0.609], ["O", 0.6415, 0.4013, 0.8749], ["Ta", 0.063, 0.2975, 0.4974], ["O", 0.3134, 0.1856, 0.6804], ["O", 0.6654, 0.7183, 0.1801], ["O", 0.2893, 0.3705, 0.1893], ["O", 0.164, 0.0143, 0.5646], ["Ta", 0.7406, 0.1786, 0.1258], ["O", 0.1878, 0.15, 0.9524], ["O", 0.3638, 0.0692, 0.1405], ["Ta", 0.721, 0.4161, 0.571], ["O", 0.8945, 0.4083, 0.4897], ["O", 0.0886, 0.4004, 0.3629], ["Si", 0.8325, 0.0552, 0.8824], ["O", 0.2051, 0.4962, 0.8062], ["O", 0.739, 0.9206, 0.1871], ["O", 0.2072, 0.2205, 0.4895], ["O", 0.9066, 0.1397, 0.1459], ["O", 0.1742, 0.5707, 0.2282], ["O", 0.4511, 0.5404, 0.8625], ["O", 0.9571, 0.2877, 0.9217], ["O", 0.8334, 0.7063, 0.861], ["Ta", 0.7123, 0.8085, 0.8296], ["Ta", 0.0316, 0.183, 0.011], ["Ta", 0.4202, 0.9046, 0.7584], ["O", 0.6508, 0.4264, 0.4245], ["O", 0.1798, 0.8054, 0.512], ["O", 0.7413, 0.0763, 0.9931], ["O", 0.7604, 0.8542, 0.4113], ["Ta", 0.801, 0.9111, 0.5611], ["O", 0.6039, 0.6905, 0.8278], ["Si", 0.8233, 0.8719, 0.2847], ["O", 0.6052, 0.0862, 0.3716], ["O", 0.0697, 0.2821, 0.14], ["O", 0.4327, 0.7306, 0.9933], ["O", 0.7585, 0.8013, 0.6599], ["O", 0.8962, 0.9826, 0.3074], ["Ta", 0.4306, 0.3011, 0.6718], ["Si", 0.2987, 0.7484, 0.0483], ["O", 0.0318, 0.6187, 0.8982], ["O", 0.9649, 0.0627, 0.9235], ["Ta", 0.2654, 0.0279, 0.0285], ["Si", 0.6417, 0.8425, 0.1313], ["O", 0.1315, 0.4637, 0.0244], ["Ta", 0.7965, 0.6192, 0.208], ["Ta", 0.0218, 0.0683, 0.2714], ["O", 0.6543, 0.8457, 0.9924], ["Si", 0.1525, 0.5564, 0.9279], ["O", 0.5129, 0.366, 0.2574], ["O", 0.7272, 0.1986, 0.5466], ["Ta", 0.8004, 0.3426, 0.8671], ["O", 0.0569, 0.6287, 0.4584], ["O", 0.469, 0.4073, 0.0409], ["O", 0.8583, 0.0469, 0.6228], ["O", 0.3579, 0.9978, 0.882], ["O", 0.1149, 0.9667, 0.3563], ["Ta", 0.3036, 0.0926, 0.5446], ["Si", 0.2922, 0.6285, 0.2595], ["O", 0.5793, 0.1389, 0.159], ["O", 0.8616, 0.4828, 0.8581], ["Si", 0.8343, 0.1811, 0.6457], ["O", 0.9691, 0.8844, 0.5178], ["O", 0.5221, 0.903, 0.1989], ["Ta", 0.1273, 0.4224, 0.1847], ["Si", 0.6463, 0.3939, 0.2886], ["O", 0.4059, 0.5527, 0.2123], ["Si", 0.2092, 0.4848, 0.6648], ["Si", 0.1015, 0.9172, 0.4889], ["Si", 0.895, 0.6011, 0.9168], ["O", 0.0134, 0.1912, 0.3685], ["O", 0.3921, 0.7508, 0.7766], ["O", 0.723, 0.549, 0.6298], ["O", 0.3846, 0.9646, 0.6172], ["Si", 0.6214, 0.1154, 0.5099], ["O", 0.3327, 0.4166, 0.6242], ["O", 0.6523, 0.9984, 0.5669], ["Ta", 0.9554, 0.5245, 0.3972], ["O", 0.4947, 0.1737, 0.5589], ["O", 0.1163, 0.0509, 0.1271], ["O", 0.2891, 0.6438, 0.3996], ["O", 0.2966, 0.7425, 0.189], ["Si", 0.1829, 0.6719, 0.4968], ["O", 0.7278, 0.2819, 0.2589], ["O", 0.8094, 0.9374, 0.8248], ["O", 0.8163, 0.6044, 0.3786], ["O", 0.4375, 0.3222, 0.834], ["O", 0.5719, 0.367, 0.6402], ["O", 0.9669, 0.2193, 0.6006], ["O", 0.2433, 0.8719, 0.0262], ["O", 0.8532, 0.5965, 0.0519], ["O", 0.2113, 0.6091, 0.6149], ["O", 0.8861, 0.7571, 0.2329], ["O", 0.8008, 0.3246, 0.6953], ["O", 0.7489, 0.2931, 0.0238], ["O", 0.6964, 0.4951, 0.2135], ["O", 0.5732, 0.9092, 0.7781]]}, "run_times": ["r²SCAN and HSE06 on the channel's crystal in our DFT code (8 atoms): 8 s on 16 vCPUs (Intel Xeon).", "melt, quench and vibrations of the glass with PET-MAD, 6 runs (104 atoms): 1,718 to 2,191 s each on 4 vCPUs (AMD EPYC).", "r²SCAN relaxation of the glass in our DFT code, 6 runs (104 atoms): 182 to 539 s each on 16 vCPUs (AMD EPYC, Intel Xeon).", "levels of the glass in our DFT code, once with HSE06 and twice with dielectric-dependent PBE0, 6 runs (104 atoms): 229 to 577 s each on 16 vCPUs (AMD EPYC, Intel Xeon).", "melt and quench of the insulator on the channel with PET-MAD, 10 runs (284 atoms): 776 to 1,643 s each on 16 vCPUs (AMD EPYC).", "r²SCAN relaxation of the stack in our DFT code, 10 runs (380 atoms): 164 to 353 s each on 16 vCPUs (AMD EPYC, Intel Xeon)."]}